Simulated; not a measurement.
{"formula": "CdZnS2", "space_group": "Pmc2_1", "property": "point defect", "of": {"defect": "interstitial H"}, "method": {"name": "r²SCAN supercell at one k-point, searched from several starting structures in PBEsol, corrected for its size, and set against HSE06's band edges", "program": "VASP 6.6.1, with our DFT code for the band edges and the permittivity, and pydefect 0.10.1 for the correction", "known_error": "Hydrogen's levels were 0.07 eV from measured ones on average in eight semiconductors; formation energies were 0.5 eV off for Schottky and Frenkel pairs, nearly all in halides, and a like calculation of neutral oxygen vacancies was 0.8 eV off."}, "notes": ["Charges from +1 to −1 were calculated, in a supercell of 48 atoms whose images lie 9.5 Å apart. There, at one mean-value k-point, away from Γ, VASP relaxed twelve defect structures with PBEsol, and then, with r²SCAN, the best at each charge that the defect held. A relaxation stops, often at its first step in the second functional, once it is predicted to gain under 4 meV more in the first or 8 meV in the second, and that gain is counted. One that runs out of steps may have up to 50 meV left. The size correction (after Kumagai and Oba) uses a static permittivity of 8.6 to 9.1 by axis.", "H₂ is taken as no richer than at 1000 K and 1 bar, and all else is at 0 K. Steam and hydrogen's other gaseous compounds are counted only as solids at 0 K, so in a crystal that hydrogen reduces easily the true formation energy is higher.", "Only its likeliest places were calculated, so a lower one may have been missed. Only the nearest neighbours are listed, so longer bonds may be left out. HSE06 often makes so wide a gap too narrow, by a few tenths of an eV or, in the widest, by over 2 eV, so levels may lie further from one edge or both than is given, and one just inside the true gap may be missed. The edges' error also passes into the formation energies of charged states, and of those with a shallow or localised carrier.", "The remaining notes are on the crystal's structure and ground state.", "The gap in r²SCAN is typically 20 to 30% too narrow, by our tests."], "caution": "Some of these results are doubtful; see the notes after them.", "structure": {"cell": {"a": 3.951, "b": 6.937, "c": 6.516}, "sites": [["Cd", "2a", 0, 0.1718, 0], ["Zn", "2b", 0.5, 0.338, 0.4961], ["S", "2a", 0, 0.1803, 0.3903], ["S", "2b", 0.5, 0.3533, 0.8548]], "relaxed_in": "r²SCAN", "starting_structure": "a calculated one from the Alexandria database"}, "values": {"host_band_gap_eV": 2.62, "stable_charges": [1, -1], "transition_levels": [{"charges": "+1/-1", "above_valence_band_eV": 2.0, "below_conduction_band_eV": 0.62}], "formation_energy_with_fermi_level_at_valence_band_top_eV": {"+1": 0.22, "-1": 4.22}, "formation_energy_with_fermi_level_in_mid_gap_eV": 1.53, "growth_for_these_energies": {"favours_the_defect": "most", "chemical_potentials_from_elements_at_0_K_eV": {"H": -0.71}, "in_equilibrium_with": ["H₂ gas at 1000 K and 1 bar"]}}, "ground_state": {"method": "r²SCAN", "program": "our DFT code", "energy_above_hull_meV_per_atom": 13, "magnetic_order": "none"}, "notes_on_the_results": {"notes": ["Aligned by the mean electrostatic potential, HSE06's valence-band top lies 0.42 eV below r²SCAN's, and its conduction-band bottom 0.20 eV above r²SCAN's, whose gap is 2.00 eV with the supercell's settings. Unless it is said below, a deep level stays put while those edges move, so its depth changes by that edge's shift.", "The level (+1/−1) takes more than one electron at once (negative U), and there the charge 0 lies 0.58 eV higher by a hydrogen-like estimate.", "At a charge of +1, it has 1 S at 1.32 Å, and one Zn atom has moved 0.8 Å away from it. At a charge of −1, it has 2 Cd at 1.97 Å.", "Another form of this crystal is 5 meV per atom lower, so this one may be unstable to a distortion that this supercell can't hold."]}, "run_times": {"this_property": ["Our DFT code, r²SCAN single point (8 atoms, 54 k-points): 10 s on 4 vCPUs (AMD EPYC).", "Our DFT code, HSE06 single point (8 atoms, 54 k-points): 39 s on 16 vCPUs (AMD EPYC).", "Our DFT code, r²SCAN single point with band energies (8 atoms, 108 k-points, bands at 4 k-points): 12 s on 4 vCPUs (AMD EPYC).", "Our DFT code, r²SCAN DFPT Γ-point phonons, permittivity and Born charges with their ground state (8 atoms, 90 k-points, further k-points of its own for the field's response): 36 s on 16 vCPUs (AMD EPYC).", "pydefect, finite-size charge corrections, 15 runs: 2 to 3 s each on 4 vCPUs (Intel Xeon), summing to 32 s.", "Its runs, timed or not, include those on the perfect crystal, and any on an element, but not those behind its hull of competing phases."]}}